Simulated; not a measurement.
{"material": "Cr(110) on TiB(101) (FeB structure)", "family": "metal films on borides", "design": {"metal": "Cr(110)", "substrate": "TiB(101)"}, "interface": "Cr(110) on TiB(101) (FeB structure)", "metal_structure": "bcc", "model": "A clean film on a clean face, at 0 K. It is strained to a common cell with at least six of its atoms to a layer, and never to a smaller one or a multiple of that, even where the two lattices match, so it usually meets the face at many different sites. The work of adhesion is the work to part them, or twice the metal's surface energy if that is less. The contact angle follows from it by the Young–Dupré equation.", "method": "r²SCAN+rVV10 with PAW at 450 eV, in our DFT code. The learned potential PET-MAD searched for the face's reconstruction and the film's placing, and DFT relaxed the lowest that it found, with the ceramic's lower half held and the film's outer layers rigid. There is no dipole correction. Each material's crystal and surface energy, and an insulator's band edges, were calculated once beforehand, and aren't among this design's timed runs.", "check_against_measurements": {"summary": "The work of adhesion was compared with published wetting, mostly read at second hand (Samsonov 1973, Passerone 2006 and 2007, and others). Nearly all is of liquid drops, whose works were divided by 0.78, the median ratio of the liquids' measured tensions to the calculated surface energies. On 18 pairs, changes were 1.21 J/m² off, against 1.36 for predicting none. All 18 were calculated to wet fully, though 13 were measured at over 90°, perhaps on oxidised faces. Each value is then twice the metal's surface energy, whatever the substrate. With one disputed pair, Cu on TiB₂, the method is no better than predicting no change. The height is unchecked. Those pairs are all on TiB₂, ZrB₂ and HfB₂, so the other borides are unchecked, as are films of Sb, Bi and compounds.", "properties": {"work of adhesion": {"bar": "missed, with an error in a change of 1.21 J/m² where at most 0.45 was allowed, and 55% of signs right where 80% were needed", "least_change_taken_as_resolved": "1.3 J/m²"}}}, "known_limit": "The work to part is the strained film's, while the metal's surface energy is the unstrained one. The contact angle, the cap on the work of adhesion and any interface energy therefore mix the two, and may be biased where the strain changes the film's area by over 5%, as it does in this cell. The size of that bias wasn't calculated.", "warnings": ["This method makes chromium far too magnetic, with 2.4 to 2.8 μB inside test films and a lattice constant of 2.945 Å in our DFT code, and 2.7 μB and 2.950 Å for the crystal in VASP, against a measured 0.62 μB and 2.884 Å (as quoted by Harris-Lee et al. 2021, arXiv:2103.02532). Held nonmagnetic, in cells of other strains, its surface energy was a quarter higher, and its work to part about 0.1 J/m² higher on three oxides and 1.0 higher on one nitride. So its values needn't be real chromium's.", "The pair was screened for reactions by a potential with no spin, which can miss this metal's."], "caution": "Some of these results are doubtful; see the notes after them.", "work_of_adhesion_J_per_m2": 3.93, "work_to_part_J_per_m2": 3.93, "work_to_part_before_sides_relax_J_per_m2": 4.77, "work_to_part_by_PET_MAD_J_per_m2": 4.4, "given_back_as_sides_relax_J_per_m2": {"film": 0.36, "ceramic": 0.48}, "contact_angle_degrees": 75, "metal_surface_energy_J_per_m2": 3.13, "ceramic_surface_energy_mean_of_both_faces_J_per_m2": 3.3, "first_layer_above_highest_ceramic_atom_angstrom": 1.79, "first_layer_to_nearest_ceramic_atom": {"Cr–Ti": {"least_angstrom": 2.29, "mean_angstrom": 2.71, "film_atoms": 12, "film_atoms_near_the_least": 5, "near_means_within_angstrom": 0.35}, "Cr–B": {"least_angstrom": 2.13, "mean_angstrom": 2.42, "film_atoms": 12, "film_atoms_near_the_least": 10, "near_means_within_angstrom": 0.35}}, "in_the_top_angstrom_of_a_cell_of_the_bare_face": "1 Ti and 3 B", "area_angstrom2": 69.4, "film_principal_strains": [0.0135, -0.0691], "angle_as_laid_between_film_shortest_in_plane_bond_and_face_shortest_repeat_degrees": 32.0, "k_mesh": [4, 3, 1], "crystals": ["TiB is indexed in Pnma, with a = 6.091 Å, b = 3.044 Å, c = 4.550 Å, as DFT relaxed it. It started from the Crystallography Open Database's entry 9008946, which PET-MAD relaxed first."], "structure_relaxed_by_PET_MAD": {"cell_angstrom": [[-7.603, 3.044, 0.0], [0.0, -9.133, 0.0], [0.0, 0.0, 28.531]], "elements": ["Ti", "Ti", "Ti", "Ti", "Ti", "Ti", "Ti", "Ti", "Ti", "B", "B", "B", "B", "B", "B", "B", "B", "B", "B", "B", "B", "Ti", "Ti", "Ti", "Ti", "Ti", "Ti", "Ti", "Ti", "Ti", "Ti", "Ti", "Ti", "B", "B", "B", "B", "B", "B", "B", "B", "B", "B", "B", "B", "Ti", "Ti", "Ti", "Ti", "Ti", "Ti", "Ti", "Ti", "Ti", "Ti", "Ti", "Ti", "B", "B", "B", "B", "B", "B", "B", "B", "B", "B", "B", "B", "Ti", "Ti", "Ti", "Cr", "Cr", "Cr", "Cr", "Cr", "Cr", "Cr", "Cr", "Cr", "Cr", "Cr", "Cr", "Cr", "Cr", "Cr", "Cr", "Cr", "Cr", "Cr", "Cr", "Cr", "Cr", "Cr", "Cr", "Cr", "Cr", "Cr", "Cr", "Cr", "Cr", "Cr", "Cr", "Cr", "Cr", "Cr", "Cr", "Cr", "Cr", "Cr", "Cr", "Cr", "Cr", "Cr", "Cr", "Cr", "Cr", "Cr", "Cr"], "positions_angstrom": [[-2.769, -3.806, 5.5], [-2.769, -0.762, 5.5], [-2.769, -6.85, 5.5], [-0.435, -5.328, 5.898], [-0.435, -2.284, 5.898], [-0.435, -8.373, 5.898], [-4.921, -5.328, 6.732], [-4.921, -2.284, 6.732], [-4.921, 0.76, 6.732], [-6.701, -3.806, 7.024], [-6.701, -0.762, 7.024], [-6.701, 2.282, 7.024], [-2.59, -5.328, 7.208], [-2.59, -2.284, 7.208], [-2.59, 0.76, 7.208], [-3.426, -3.806, 7.711], [-3.426, -0.762, 7.711], [-3.426, -6.85, 7.711], [-6.94, -5.328, 7.935], [-6.94, -2.284, 7.935], [-6.94, 0.76, 7.935], [-1.108, -3.806, 8.189], [-1.108, -0.762, 8.189], [-1.108, -6.85, 8.189], [-5.55, -3.806, 9.075], [-5.55, -0.761, 9.075], [-5.55, -6.85, 9.075], [-3.172, -5.328, 9.488], [-3.172, -2.284, 9.488], [-3.172, 0.761, 9.488], [-0.033, -5.327, 10.375], [-0.033, -2.283, 10.375], [-0.033, -8.372, 10.375], [-1.802, -3.806, 10.677], [-1.806, -0.762, 10.653], [-1.808, -6.847, 10.666], [-5.299, -5.332, 10.832], [-5.29, -2.284, 10.801], [-5.303, 0.764, 10.834], [-6.124, -3.813, 11.313], [-6.125, -0.756, 11.303], [-6.14, 2.282, 11.333], [-2.051, -5.326, 11.627], [-2.057, -2.285, 11.595], [-2.056, 0.761, 11.595], [-3.81, -3.813, 11.857], [-3.819, -0.748, 11.847], [-3.825, -6.858, 11.86], [-0.779, -3.792, 12.828], [-0.77, -0.778, 12.78], [-0.735, -6.847, 12.762], [-5.913, -5.339, 13.061], [-5.847, -2.279, 12.993], [-5.937, 0.749, 13.068], [-2.854, -5.402, 14.133], [-2.891, -2.239, 14.194], [-2.848, 0.806, 14.158], [-4.526, -3.833, 14.289], [-4.592, -0.734, 14.238], [-4.593, -6.878, 14.319], [-0.889, -5.322, 15.435], [-0.665, -2.259, 14.647], [-0.539, -8.391, 14.482], [-1.487, -3.715, 15.188], [-1.365, -0.705, 15.112], [-1.291, -6.936, 14.994], [-4.844, -5.338, 15.206], [-4.975, -2.277, 14.966], [-4.889, 0.699, 15.213], [-6.634, -3.818, 15.142], [-6.714, -0.831, 15.207], [-6.621, 2.322, 15.223], [-7.084, -7.656, 17.249], [-10.766, -6.138, 16.69], [-8.298, -10.115, 17.217], [-4.545, -11.601, 16.938], [-9.569, -12.584, 16.926], [-5.808, -14.182, 17.166], [-8.368, -5.431, 16.775], [-4.321, -6.941, 16.694], [-9.477, -8.124, 16.832], [-5.618, -9.409, 17.166], [-10.814, -10.491, 16.636], [-7.028, -11.984, 17.208], [-8.974, -6.757, 18.929], [-5.032, -8.268, 18.963], [-10.21, -9.306, 18.955], [-6.352, -10.83, 19.045], [-11.434, -11.841, 18.932], [-7.698, -13.38, 18.989], [-6.388, -6.264, 18.978], [-10.194, -4.751, 18.886], [-7.66, -8.798, 19.035], [-11.371, -7.285, 18.915], [-8.99, -11.343, 19.015], [-5.065, -12.876, 18.968], [-7.017, -7.536, 20.948], [-10.818, -6.014, 20.948], [-8.284, -10.073, 20.948], [-4.483, -11.595, 20.948], [-9.551, -12.61, 20.948], [-5.75, -14.132, 20.948], [-8.284, -5.506, 20.948], [-4.483, -7.029, 20.948], [-9.551, -8.043, 20.948], [-5.75, -9.566, 20.948], [-10.818, -10.58, 20.948], [-7.017, -12.102, 20.948], [-8.918, -6.775, 23.031], [-5.116, -8.297, 23.031], [-10.185, -9.312, 23.031], [-6.384, -10.834, 23.031], [-11.452, -11.849, 23.031], [-7.651, -13.371, 23.031], [-6.384, -6.268, 23.031], [-10.185, -4.745, 23.031], [-7.651, -8.804, 23.031], [-11.452, -7.282, 23.031], [-8.918, -11.341, 23.031], [-5.116, -12.863, 23.031]]}, "structure_relaxed_by_DFT": {"cell_angstrom": [[-7.603, 3.044, 0.0], [0.0, -9.133, 0.0], [0.0, 0.0, 28.531]], "elements": ["Ti", "Ti", "Ti", "Ti", "Ti", "Ti", "Ti", "Ti", "Ti", "B", "B", "B", "B", "B", "B", "B", "B", "B", "B", "B", "B", "Ti", "Ti", "Ti", "Ti", "Ti", "Ti", "Ti", "Ti", "Ti", "Ti", "Ti", "Ti", "B", "B", "B", "B", "B", "B", "B", "B", "B", "B", "B", "B", "Ti", "Ti", "Ti", "Ti", "Ti", "Ti", "Ti", "Ti", "Ti", "Ti", "Ti", "Ti", "B", "B", "B", "B", "B", "B", "B", "B", "B", "B", "B", "B", "Ti", "Ti", "Ti", "Cr", "Cr", "Cr", "Cr", "Cr", "Cr", "Cr", "Cr", "Cr", "Cr", "Cr", "Cr", "Cr", "Cr", "Cr", "Cr", "Cr", "Cr", "Cr", "Cr", "Cr", "Cr", "Cr", "Cr", "Cr", "Cr", "Cr", "Cr", "Cr", "Cr", "Cr", "Cr", "Cr", "Cr", "Cr", "Cr", "Cr", "Cr", "Cr", "Cr", "Cr", "Cr", "Cr", "Cr", "Cr", "Cr", "Cr", "Cr"], "positions_angstrom": [[-2.769, -3.806, 5.5], [-2.769, -0.762, 5.5], [-2.769, -6.85, 5.5], [-0.435, -5.328, 5.898], [-0.435, -2.284, 5.898], [-0.435, -8.373, 5.898], [-4.921, -5.328, 6.732], [-4.921, -2.284, 6.732], [-4.921, 0.76, 6.732], [-6.701, -3.806, 7.024], [-6.701, -0.762, 7.024], [-6.701, 2.282, 7.024], [-2.59, -5.328, 7.208], [-2.59, -2.284, 7.208], [-2.59, 0.76, 7.208], [-3.426, -3.806, 7.711], [-3.426, -0.762, 7.711], [-3.426, -6.85, 7.711], [-6.94, -5.328, 7.935], [-6.94, -2.284, 7.935], [-6.94, 0.76, 7.935], [-1.108, -3.806, 8.189], [-1.108, -0.762, 8.189], [-1.108, -6.85, 8.189], [-5.55, -3.806, 9.075], [-5.55, -0.761, 9.075], [-5.55, -6.85, 9.075], [-3.172, -5.328, 9.488], [-3.172, -2.284, 9.488], [-3.172, 0.761, 9.488], [-0.033, -5.327, 10.375], [-0.033, -2.283, 10.375], [-0.033, -8.372, 10.375], [-1.801, -3.804, 10.663], [-1.805, -0.762, 10.652], [-1.808, -6.848, 10.649], [-5.303, -5.33, 10.83], [-5.299, -2.283, 10.82], [-5.308, 0.763, 10.834], [-6.14, -3.811, 11.319], [-6.142, -0.753, 11.319], [-6.143, 2.281, 11.334], [-2.05, -5.324, 11.598], [-2.056, -2.286, 11.594], [-2.054, 0.763, 11.592], [-3.812, -3.81, 11.843], [-3.815, -0.752, 11.836], [-3.817, -6.854, 11.849], [-0.74, -3.8, 12.796], [-0.72, -0.769, 12.742], [-0.705, -6.843, 12.723], [-5.896, -5.344, 13.082], [-5.918, -2.27, 13.034], [-5.897, 0.762, 13.094], [-2.794, -5.364, 14.091], [-2.815, -2.265, 14.139], [-2.787, 0.792, 14.065], [-4.493, -3.822, 14.204], [-4.522, -0.746, 14.193], [-4.529, -6.852, 14.316], [-0.553, -5.322, 14.709], [-0.585, -2.265, 14.622], [-0.452, -8.377, 14.46], [-1.362, -3.789, 15.085], [-1.27, -0.686, 15.018], [-1.215, -6.904, 14.915], [-4.797, -5.312, 15.163], [-4.851, -2.282, 14.968], [-4.752, 0.723, 15.204], [-6.54, -3.797, 15.184], [-6.566, -0.769, 15.238], [-6.565, 2.279, 15.251], [-6.939, -7.338, 17.459], [-10.684, -5.845, 16.89], [-8.189, -9.841, 17.232], [-4.449, -11.308, 17.058], [-9.4, -12.287, 16.895], [-5.687, -13.992, 17.233], [-8.206, -5.261, 16.848], [-4.263, -6.782, 16.783], [-9.386, -7.869, 16.899], [-5.559, -9.19, 17.281], [-10.826, -10.244, 16.576], [-6.916, -11.78, 17.288], [-8.868, -6.521, 19.164], [-4.94, -8.042, 19.219], [-10.109, -9.07, 19.142], [-6.26, -10.585, 19.262], [-11.311, -11.604, 19.109], [-7.575, -13.136, 19.197], [-6.27, -6.019, 19.248], [-10.069, -4.491, 19.064], [-7.567, -8.569, 19.279], [-11.303, -7.044, 19.169], [-8.85, -11.089, 19.203], [-4.983, -12.624, 19.183], [-6.908, -7.29, 21.294], [-10.709, -5.768, 21.294], [-8.175, -9.827, 21.294], [-4.373, -11.349, 21.294], [-9.442, -12.364, 21.294], [-5.64, -13.886, 21.294], [-8.175, -5.261, 21.294], [-4.373, -6.783, 21.294], [-9.442, -7.798, 21.294], [-5.64, -9.32, 21.294], [-10.709, -10.334, 21.294], [-6.908, -11.857, 21.294], [-8.808, -6.529, 23.376], [-5.007, -8.051, 23.376], [-10.075, -9.066, 23.376], [-6.274, -10.588, 23.376], [-11.343, -11.603, 23.376], [-7.541, -13.125, 23.376], [-6.274, -6.022, 23.377], [-10.075, -4.5, 23.377], [-7.541, -8.559, 23.377], [-11.342, -7.037, 23.377], [-8.808, -11.096, 23.377], [-5.007, -12.618, 23.377]]}, "notes_on_the_results": {"warnings": ["Some of the ceramic's atoms have moments in the joined cell, so its bare slab was relaxed with spin too, from those moments. That lowered it by 0.04 J/m², with moments that ended at up to 0.42 μB. The work to part allows for this, though only roughly, since the two cells' moments needn't be arranged alike. The ceramic's surface energy doesn't."]}, "run_times": ["search of a film's placings with PET-MAD (120 atoms): 147 s on 16 vCPUs (Intel Xeon).", "r²SCAN+rVV10 relaxation of a slab in our DFT code (120 atoms): 5,179 s on 60 vCPUs (Intel Xeon).", "r²SCAN+rVV10 relaxation of a slab in our DFT code (120 atoms): 4,778 s on 60 vCPUs (Intel Xeon).", "r²SCAN+rVV10 relaxation of a slab in our DFT code, 6 runs (48 to 72 atoms): 66 to 1,178 s each on 16 vCPUs (AMD EPYC)."]}